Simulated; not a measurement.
{"subject": "A step of wet etching: the Ge–N bond of GeF₃–NHGe(OH)₃, attacked in water by HF₂⁻, with 3 further water molecules", "context": "The cluster is a free molecule that stands for one site of the oxidised surface of a nitride of Ge, with no lattice to hold it. The etchant is met in buffered and dilute HF. Clusters and etchants are crossed systematically, so this needn't be a workable etch, and one step's rate isn't a film's etch rate.", "cluster_smiles": "[OH][Ge]([OH])([OH])[NH:2][Ge:1]([F])([F])[F]", "etchant_smiles": "[F-:3].F", "numbered_atoms": "1 is the centre, 2 leaves it, and 3 or an atom like it attacks. Protons on N, O, S and halogens are free to move, so the names are of the starting forms.", "total_charge": -1, "method": {"search": "A learned potential (OrbMol-v2), with a correction for the solvent that we fitted to DFT, searched at random for the complexes, intermediates and saddles, with protons passing directly or by way of the other molecules. It kept only paths on which the named etchant breaks the named bond, though a water may bind the centre too, and which leave the cluster's other bonds whole. So an attack by another of the molecules, on another bond or on a capping group may be faster. Most of that search ran on a quicker network that we taught to copy the potential, which then refined the lowest. All structures are closed shells, so no path by way of radicals, or of the solid's own electrons and holes, was searched.", "structures_and_vibrations": "B3LYP-D4 in PySCF, in a C-PCM continuum of water with SMD's radii (but at least 2 Å for metals), then converged the lowest candidates, followed each saddle downhill to both its ends by relaxations in short steps, and gave the vibrations, by differences of its forces. Its basis is def2-SVP on H to F, and def2-TZVP on heavier atoms without the main groups' f functions, with diffuse functions on N, chalcogens and halogens. Every structure, vibration and energy here is from DFT or beyond. ", "energies": "Final energies are single points by PySCF, in the def2-TZVPD basis with density fitting, in SMD's continuum of water at 25 °C, with SMD18's radii for Br and I and at least 2 Å for each metal. Elements past Kr have def2's scalar-relativistic core potentials, and there is no other relativity, no spin–orbit coupling and no counterpoise correction. The second continuum is C-PCM, with 1.2 times the van der Waals radii (1.32 Å for H, and at least 2.4 Å for metals) and no surface tensions. The values in a vacuum are on the same structures. There most ions with two or more negative charges don't bind their last electrons, which only the basis holds in. CCSD(T) is a composite estimate of its basis limit in a vacuum, with ωB97M-V's solvation energy added: Hartree–Fock in quadruple zeta, MP2's correlation extrapolated from triple and quadruple zeta (both by PySCF), and Psi4's DLPNO-CCSD(T) less its local MP2 in triple zeta, with its normal cut-offs, but for a tight one on pairs and looser ones on triples. The bases are jun-cc-pV(n+d)Z for H, B to F and Al to Cl, cc-pwCVnZ for the d block, and aug-cc-pwCVnZ less its highest diffuse shell for the heavier p block, with core potentials from Cu on. The d block's outer cores and the heavier p block's d shells are correlated, and other cores are frozen. On 14 small reactions of ours, the local approximation was 0.014 eV (0.6% of their mean size) from canonical CCSD(T) on average, and at most 0.04 eV (3%), and bound every complex a little too weakly.", "charges_and_bond_orders": "Charges, Wiberg's bond orders (both in intrinsic atomic orbitals) and frontier levels are ωB97M-V's in SMD. Atoms are numbered by their lines in that point's own structure, and angles are in degrees.", "free_energies": "A free energy adds to each method's energy the zero-point and thermal terms of a rigid rotor and harmonic oscillator, with Grimme's free-rotor entropy for soft modes, at 1 mol/L. Each state is the lowest arrangement that was found for it, with no symmetry number or entropy of conformers, so values are for one bond. Changes of conformer and of hydrogen bonds, the moves of protons away from an intermediate's centre or within the reactants' and products' complexes, and a metal's uptake of water are all taken to be fast.", "barriers_and_rates": "The barrier is the largest rise in free energy along the path, from the separate reactants, their complex, or any intermediate that is reached before that rise's top. B3LYP-D4, with estimated thermal terms, judges which minima off the path are so reached. But where such a minimum seemed deep enough to raise the barrier, and its way in lay within about 30 kJ/mol of that top, ωB97M-V at 25 °C settles it for all methods. Every method's barrier is along the path that is lowest by ωB97M-V, which needn't be its own lowest. Rates are Eyring's, with no tunnelling or recrossing. The continuum is that of pure water at 25 °C at every temperature, which is a rough stand-in for a hot or concentrated bath, and its own entropy is counted in the energy. Bringing molecules together costs a gas's entropy here, so a barrier from the separate reactants probably grows too fast with temperature, by roughly 15 kJ/mol in 100 K, and these rates give no reliable activation energy."}, "known_errors": "These calculations missed their check against measurements, in every method. On 31 measured rates of molecules in water, ωB97M-V's barriers are 13 kJ/mol (17%) off on average, which is over a hundredfold in rate. It orders 49 of 53 clearly different pairs of molecules' rates rightly, but its differences are about as far off as the measured ones are large. Against 19 etch rates of Si, Ge and their compounds, each taken as one site's barrier, it's 27 kJ/mol (30%) off, and orders only 16 of 21 clear pairs rightly, so it doesn't predict selectivities. Its 22 activation energies are 30 kJ/mol (51%) too low on average. No molecule tested an oxidation, fluoride's attack on Si, or any bond of Si or Ge but Si–O, and nothing tested HfO₂, ZrO₂, a low-k film or any III–V compound but AlN. In our own tests, three new searches in place of the one, with an earlier and less thorough way of following them up, moved 102 barriers by 4 kJ/mol (6%) on average, 13 of them by over 10, and by at most 26. Converging and vibrating the structures again in a triple-zeta basis on every atom moved 21 smaller cases' barriers by 1.2 kJ/mol (1.4%) on average, and by at most 4. The forces leave out the grid's response. Adding it, on a finer grid, moved 34 structures' free energies by 0.3 kJ/mol on average (0.4% of a typical barrier), and by at most 3.", "separate_reactants": {"about": "The zero of every level is the cluster alone at 1 mol/L, and the etchant together with its waters at 1 mol/L, each in the continuum. The etchant's waters are arranged as in a further search, for forms with fewer hydrogen bonds, whose softer vibrations lower the free energy. ", "cluster": {"centre": "Ge6", "centre's_charge": 1.94, "centre's_neighbours": [{"atoms": "Ge6–N5", "group": "NH(Ge), which leaves", "length_ang": 1.775, "bond_order": 0.92, "charge": -1.1, "hydrogen_bonds_accepted": 0}, {"atoms": "Ge6–F7", "group": "F", "length_ang": 1.742, "bond_order": 0.66, "charge": -0.55, "hydrogen_bonds_accepted": 0, "angle_from_the_leaving_atom": 116}, {"atoms": "Ge6–F8", "group": "F", "length_ang": 1.739, "bond_order": 0.67, "charge": -0.55, "hydrogen_bonds_accepted": 0, "angle_from_the_leaving_atom": 112}, {"atoms": "Ge6–F9", "group": "F", "length_ang": 1.742, "bond_order": 0.66, "charge": -0.55, "hydrogen_bonds_accepted": 0, "angle_from_the_leaving_atom": 116}], "highest_filled_eV": -10.963, "lowest_empty_eV": 0.204, "imaginary_modes_counted_as_real_per_cm": ["19i"]}, "etchant_with_its_waters": {"molecules": "HF₂⁻ + 3 H₂O", "highest_filled_eV": -11.33, "imaginary_modes_counted_as_real_per_cm": ["52i"]}}, "mechanism": "associative: the centre takes a new group, and the bond breaks afterwards", "lowest_path_found": [{"point": "the reactants' complex", "molecules": "Ge₂H₄NO₃F₃ + HF₂⁻ + 3 H₂O", "free_energy_at_25_C_kJ_per_mol": {"ωB97M-V": 21.7, "PBE0-D3(BJ)": 15.2, "r²SCAN-D4": 7.3, "LC-ωPBE-D3(BJ)": 29.3, "ωB97M-V in C-PCM": 18.9}, "energy_without_thermal_terms_by_ωB97M-V_kJ_per_mol": -65.6, "centre": "Ge6", "centre's_charge": 1.93, "centre's_neighbours": [{"atoms": "Ge6–N5", "group": "NH(Ge), which leaves", "length_ang": 1.77, "bond_order": 0.95, "charge": -1.1, "hydrogen_bonds_accepted": 0}, {"atoms": "Ge6–F7", "group": "F", "length_ang": 1.74, "bond_order": 0.67, "charge": -0.55, "hydrogen_bonds_accepted": 0, "angle_from_the_leaving_atom": 115}, {"atoms": "Ge6–F8", "group": "F", "length_ang": 1.754, "bond_order": 0.63, "charge": -0.55, "hydrogen_bonds_accepted": 1, "angle_from_the_leaving_atom": 118}, {"atoms": "Ge6–F9", "group": "F", "length_ang": 1.74, "bond_order": 0.67, "charge": -0.55, "hydrogen_bonds_accepted": 0, "angle_from_the_leaving_atom": 113}]}, {"point": "saddle 1", "what": "Between the two ends of its descents, Ge6–O14 forms.", "unstable_mode_per_cm": "173i", "that_mode_mostly_changes": ["Ge6–O14"], "free_energy_at_25_C_kJ_per_mol": {"ωB97M-V": 22.6, "PBE0-D3(BJ)": 20.4, "r²SCAN-D4": 10.7, "LC-ωPBE-D3(BJ)": 31.2, "ωB97M-V in C-PCM": 16.2}, "energy_without_thermal_terms_by_ωB97M-V_kJ_per_mol": -63.3, "centre": "Ge6", "centre's_charge": 1.92, "centre's_neighbours": [{"atoms": "Ge6–N5", "group": "NH(Ge), which leaves", "length_ang": 1.773, "bond_order": 0.93, "charge": -1.1, "hydrogen_bonds_accepted": 0}, {"atoms": "Ge6–F7", "group": "F", "length_ang": 1.749, "bond_order": 0.65, "charge": -0.56, "hydrogen_bonds_accepted": 0, "angle_from_the_leaving_atom": 114}, {"atoms": "Ge6–F8", "group": "F", "length_ang": 1.74, "bond_order": 0.66, "charge": -0.55, "hydrogen_bonds_accepted": 0, "angle_from_the_leaving_atom": 115}, {"atoms": "Ge6–F9", "group": "F", "length_ang": 1.742, "bond_order": 0.66, "charge": -0.55, "hydrogen_bonds_accepted": 0, "angle_from_the_leaving_atom": 116}, {"atoms": "Ge6–O14", "group": "OH₂", "length_ang": 3.245, "bond_order": 0.03, "charge": -0.79, "hydrogen_bonds_accepted": 1, "angle_from_the_leaving_atom": 79}]}, {"point": "intermediate 1", "what": "an adduct", "molecules": "Ge₂H₆NO₄F₃ + HF₂⁻ + 2 H₂O", "free_energy_at_25_C_kJ_per_mol": {"ωB97M-V": -14.3, "PBE0-D3(BJ)": -19.9, "r²SCAN-D4": -35.4, "LC-ωPBE-D3(BJ)": -9.2, "ωB97M-V in C-PCM": -24.2}, "energy_without_thermal_terms_by_ωB97M-V_kJ_per_mol": -106.9, "centre": "Ge6", "centre's_charge": 1.83, "centre's_neighbours": [{"atoms": "Ge6–N5", "group": "NH(Ge), which leaves", "length_ang": 1.817, "bond_order": 0.83, "charge": -1.09, "hydrogen_bonds_accepted": 0}, {"atoms": "Ge6–F7", "group": "F", "length_ang": 1.775, "bond_order": 0.61, "charge": -0.58, "hydrogen_bonds_accepted": 0, "angle_from_the_leaving_atom": 123}, {"atoms": "Ge6–F8", "group": "F", "length_ang": 1.848, "bond_order": 0.49, "charge": -0.61, "hydrogen_bonds_accepted": 1, "angle_from_the_leaving_atom": 94}, {"atoms": "Ge6–F9", "group": "F", "length_ang": 1.824, "bond_order": 0.53, "charge": -0.63, "hydrogen_bonds_accepted": 0, "angle_from_the_leaving_atom": 94}, {"atoms": "Ge6–O14", "group": "OH₂", "length_ang": 1.863, "bond_order": 0.56, "charge": -0.71, "hydrogen_bonds_accepted": 0, "angle_from_the_leaving_atom": 123}]}, {"point": "saddle 2", "what": "Between the two ends of its descents, H20 moves from O14 to O12, H21 moves from O12 to O13 and H23 moves from F11 to F10.", "unstable_mode_per_cm": "533i", "that_mode_mostly_changes": ["O12–H20", "O14–H20"], "free_energy_at_25_C_kJ_per_mol": {"ωB97M-V": -13.7, "PBE0-D3(BJ)": -21.7, "r²SCAN-D4": -39.1, "LC-ωPBE-D3(BJ)": -10.4, "ωB97M-V in C-PCM": -22.2}, "energy_without_thermal_terms_by_ωB97M-V_kJ_per_mol": -101.9, "note": "By ωB97M-V, with the thermal terms, it lies under a neighbouring minimum, and so is no barrier from that side.", "centre": "Ge6", "centre's_charge": 1.82, "centre's_neighbours": [{"atoms": "Ge6–N5", "group": "NH(Ge), which leaves", "length_ang": 1.822, "bond_order": 0.82, "charge": -1.1, "hydrogen_bonds_accepted": 0}, {"atoms": "Ge6–F7", "group": "F", "length_ang": 1.779, "bond_order": 0.61, "charge": -0.58, "hydrogen_bonds_accepted": 0, "angle_from_the_leaving_atom": 122}, {"atoms": "Ge6–F8", "group": "F", "length_ang": 1.857, "bond_order": 0.48, "charge": -0.61, "hydrogen_bonds_accepted": 1, "angle_from_the_leaving_atom": 94}, {"atoms": "Ge6–F9", "group": "F", "length_ang": 1.832, "bond_order": 0.52, "charge": -0.64, "hydrogen_bonds_accepted": 0, "angle_from_the_leaving_atom": 93}, {"atoms": "Ge6–O14", "group": "OH₂", "length_ang": 1.839, "bond_order": 0.61, "charge": -0.75, "hydrogen_bonds_accepted": 0, "angle_from_the_leaving_atom": 124}], "other_changing_bonds": [{"atoms": "F10–H23", "length_ang": 1.11, "bond_order": 0.44}, {"atoms": "F11–H23", "length_ang": 1.179, "bond_order": 0.38}, {"atoms": "O12–H20", "length_ang": 1.223, "bond_order": 0.4}, {"atoms": "O12–H21", "length_ang": 1.022, "bond_order": 0.66}, {"atoms": "O13–H21", "length_ang": 1.569, "bond_order": 0.18}, {"atoms": "O14–H20", "length_ang": 1.193, "bond_order": 0.43}]}, {"point": "intermediate 2", "what": "an adduct", "molecules": "Ge₂H₅NO₄F₃⁻ + HF₂⁻ + H₃O⁺ + H₂O", "free_energy_at_25_C_kJ_per_mol": {"ωB97M-V": -11.8, "PBE0-D3(BJ)": -17.8, "r²SCAN-D4": -32.4, "LC-ωPBE-D3(BJ)": -6.5, "ωB97M-V in C-PCM": -18.7}, "energy_without_thermal_terms_by_ωB97M-V_kJ_per_mol": -110.2, "centre": "Ge6", "centre's_charge": 1.81, "centre's_neighbours": [{"atoms": "Ge6–N5", "group": "NH(Ge), which leaves", "length_ang": 1.832, "bond_order": 0.8, "charge": -1.1, "hydrogen_bonds_accepted": 0}, {"atoms": "Ge6–F7", "group": "F", "length_ang": 1.785, "bond_order": 0.59, "charge": -0.59, "hydrogen_bonds_accepted": 0, "angle_from_the_leaving_atom": 120}, {"atoms": "Ge6–F8", "group": "F", "length_ang": 1.877, "bond_order": 0.45, "charge": -0.62, "hydrogen_bonds_accepted": 1, "angle_from_the_leaving_atom": 92}, {"atoms": "Ge6–F9", "group": "F", "length_ang": 1.849, "bond_order": 0.5, "charge": -0.65, "hydrogen_bonds_accepted": 0, "angle_from_the_leaving_atom": 91}, {"atoms": "Ge6–O14", "group": "OH", "length_ang": 1.799, "bond_order": 0.71, "charge": -0.85, "hydrogen_bonds_accepted": 1, "angle_from_the_leaving_atom": 125}]}, {"point": "saddle 3", "what": "Between the two ends of its descents, H22 moves from O13 to N5 and H23 moves from F10 to F11.", "unstable_mode_per_cm": "931i", "that_mode_mostly_changes": ["N5–H22", "O13–H22"], "free_energy_at_25_C_kJ_per_mol": {"ωB97M-V": -10.5, "PBE0-D3(BJ)": -17.5, "r²SCAN-D4": -35.9, "LC-ωPBE-D3(BJ)": -7.4, "ωB97M-V in C-PCM": -13.2}, "energy_without_thermal_terms_by_ωB97M-V_kJ_per_mol": -97.9, "centre": "Ge6", "centre's_charge": 1.82, "centre's_neighbours": [{"atoms": "Ge6–N5", "group": "NH(Ge), which leaves", "length_ang": 1.898, "bond_order": 0.66, "charge": -1.0, "hydrogen_bonds_accepted": 1}, {"atoms": "Ge6–F7", "group": "F", "length_ang": 1.857, "bond_order": 0.47, "charge": -0.62, "hydrogen_bonds_accepted": 0, "angle_from_the_leaving_atom": 89}, {"atoms": "Ge6–F8", "group": "F", "length_ang": 1.831, "bond_order": 0.52, "charge": -0.63, "hydrogen_bonds_accepted": 0, "angle_from_the_leaving_atom": 90}, {"atoms": "Ge6–F9", "group": "F", "length_ang": 1.78, "bond_order": 0.61, "charge": -0.58, "hydrogen_bonds_accepted": 0, "angle_from_the_leaving_atom": 122}, {"atoms": "Ge6–O14", "group": "OH", "length_ang": 1.782, "bond_order": 0.76, "charge": -0.86, "hydrogen_bonds_accepted": 1, "angle_from_the_leaving_atom": 117}], "other_changing_bonds": [{"atoms": "N5–H22", "length_ang": 1.327, "bond_order": 0.4}, {"atoms": "F10–H23", "length_ang": 1.091, "bond_order": 0.46}, {"atoms": "F11–H23", "length_ang": 1.202, "bond_order": 0.36}, {"atoms": "O13–H22", "length_ang": 1.197, "bond_order": 0.44}]}, {"point": "intermediate 3", "what": "an adduct", "molecules": "Ge₂H₆NO₄F₃ + HF₂⁻ + 2 H₂O", "free_energy_at_25_C_kJ_per_mol": {"ωB97M-V": -23.3, "PBE0-D3(BJ)": -25.3, "r²SCAN-D4": -40.8, "LC-ωPBE-D3(BJ)": -17.8, "ωB97M-V in C-PCM": -25.8}, "energy_without_thermal_terms_by_ωB97M-V_kJ_per_mol": -116.9, "centre": "Ge6", "centre's_charge": 1.85, "centre's_neighbours": [{"atoms": "Ge6–N5", "group": "NH₂(Ge), which leaves", "length_ang": 1.948, "bond_order": 0.58, "charge": -0.9, "hydrogen_bonds_accepted": 0}, {"atoms": "Ge6–F7", "group": "F", "length_ang": 1.842, "bond_order": 0.49, "charge": -0.61, "hydrogen_bonds_accepted": 0, "angle_from_the_leaving_atom": 88}, {"atoms": "Ge6–F8", "group": "F", "length_ang": 1.821, "bond_order": 0.53, "charge": -0.62, "hydrogen_bonds_accepted": 0, "angle_from_the_leaving_atom": 88}, {"atoms": "Ge6–F9", "group": "F", "length_ang": 1.772, "bond_order": 0.62, "charge": -0.57, "hydrogen_bonds_accepted": 0, "angle_from_the_leaving_atom": 119}, {"atoms": "Ge6–O14", "group": "OH", "length_ang": 1.769, "bond_order": 0.79, "charge": -0.85, "hydrogen_bonds_accepted": 1, "angle_from_the_leaving_atom": 118}]}, {"point": "saddle 4", "what": "Between the two ends of its descents, Ge6–F10 forms and H23 moves from F10 to F11.", "unstable_mode_per_cm": "59i", "that_mode_mostly_changes": ["Ge6–F10"], "free_energy_at_25_C_kJ_per_mol": {"ωB97M-V": -20.6, "PBE0-D3(BJ)": -15.5, "r²SCAN-D4": -36.8, "LC-ωPBE-D3(BJ)": -10.7, "ωB97M-V in C-PCM": -22.1}, "energy_without_thermal_terms_by_ωB97M-V_kJ_per_mol": -112.5, "centre": "Ge6", "centre's_charge": 1.84, "centre's_neighbours": [{"atoms": "Ge6–N5", "group": "NH₂(Ge), which leaves", "length_ang": 1.979, "bond_order": 0.55, "charge": -0.88, "hydrogen_bonds_accepted": 0}, {"atoms": "Ge6–F7", "group": "F", "length_ang": 1.812, "bond_order": 0.55, "charge": -0.61, "hydrogen_bonds_accepted": 0, "angle_from_the_leaving_atom": 87}, {"atoms": "Ge6–F8", "group": "F", "length_ang": 1.823, "bond_order": 0.52, "charge": -0.6, "hydrogen_bonds_accepted": 0, "angle_from_the_leaving_atom": 86}, {"atoms": "Ge6–F9", "group": "F", "length_ang": 1.78, "bond_order": 0.6, "charge": -0.57, "hydrogen_bonds_accepted": 0, "angle_from_the_leaving_atom": 141}, {"atoms": "Ge6–F10", "group": "F", "length_ang": 2.984, "bond_order": 0.05, "charge": -0.6, "hydrogen_bonds_accepted": 3, "angle_from_the_leaving_atom": 69}, {"atoms": "Ge6–O14", "group": "OH", "length_ang": 1.776, "bond_order": 0.77, "charge": -0.88, "hydrogen_bonds_accepted": 0, "angle_from_the_leaving_atom": 109}], "other_changing_bonds": [{"atoms": "F10–H23", "length_ang": 1.259, "bond_order": 0.31}, {"atoms": "F11–H23", "length_ang": 1.053, "bond_order": 0.5}]}, {"point": "intermediate 4", "what": "an adduct", "molecules": "Ge₂H₆NO₄F₄⁻ + HF + 2 H₂O", "free_energy_at_25_C_kJ_per_mol": {"ωB97M-V": -81.1, "PBE0-D3(BJ)": -75.4, "r²SCAN-D4": -99.5, "LC-ωPBE-D3(BJ)": -71.2, "ωB97M-V in C-PCM": -84.4}, "energy_without_thermal_terms_by_ωB97M-V_kJ_per_mol": -181.1, "centre": "Ge6", "centre's_charge": 1.83, "centre's_neighbours": [{"atoms": "Ge6–N5", "group": "NH₂(Ge), which leaves", "length_ang": 2.041, "bond_order": 0.46, "charge": -0.89, "hydrogen_bonds_accepted": 0}, {"atoms": "Ge6–F7", "group": "F", "length_ang": 1.814, "bond_order": 0.55, "charge": -0.62, "hydrogen_bonds_accepted": 0, "angle_from_the_leaving_atom": 176}, {"atoms": "Ge6–F8", "group": "F", "length_ang": 1.828, "bond_order": 0.52, "charge": -0.64, "hydrogen_bonds_accepted": 0, "angle_from_the_leaving_atom": 87}, {"atoms": "Ge6–F9", "group": "F", "length_ang": 1.819, "bond_order": 0.51, "charge": -0.62, "hydrogen_bonds_accepted": 0, "angle_from_the_leaving_atom": 90}, {"atoms": "Ge6–F10", "group": "F", "length_ang": 1.85, "bond_order": 0.49, "charge": -0.6, "hydrogen_bonds_accepted": 1, "angle_from_the_leaving_atom": 87}, {"atoms": "Ge6–O14", "group": "OH", "length_ang": 1.892, "bond_order": 0.54, "charge": -0.79, "hydrogen_bonds_accepted": 1, "angle_from_the_leaving_atom": 91}]}, {"point": "saddle 5", "what": "Between the two ends of its descents, H22 moves from F11 to O13 and H24 moves from O13 to O14.", "unstable_mode_per_cm": "662i", "that_mode_mostly_changes": ["O13–H24", "O14–H24"], "free_energy_at_25_C_kJ_per_mol": {"ωB97M-V": -57.0, "PBE0-D3(BJ)": -55.3, "r²SCAN-D4": -82.9, "LC-ωPBE-D3(BJ)": -51.2, "ωB97M-V in C-PCM": -63.0}, "energy_without_thermal_terms_by_ωB97M-V_kJ_per_mol": -153.0, "centre": "Ge6", "centre's_charge": 1.82, "centre's_neighbours": [{"atoms": "Ge6–N5", "group": "NH₂(Ge), which leaves", "length_ang": 2.023, "bond_order": 0.48, "charge": -0.89, "hydrogen_bonds_accepted": 0}, {"atoms": "Ge6–F7", "group": "F", "length_ang": 1.823, "bond_order": 0.52, "charge": -0.63, "hydrogen_bonds_accepted": 0, "angle_from_the_leaving_atom": 89}, {"atoms": "Ge6–F8", "group": "F", "length_ang": 1.831, "bond_order": 0.52, "charge": -0.6, "hydrogen_bonds_accepted": 1, "angle_from_the_leaving_atom": 179}, {"atoms": "Ge6–F9", "group": "F", "length_ang": 1.822, "bond_order": 0.53, "charge": -0.63, "hydrogen_bonds_accepted": 0, "angle_from_the_leaving_atom": 90}, {"atoms": "Ge6–F10", "group": "F", "length_ang": 1.826, "bond_order": 0.51, "charge": -0.63, "hydrogen_bonds_accepted": 0, "angle_from_the_leaving_atom": 89}, {"atoms": "Ge6–O14", "group": "OH₂", "length_ang": 1.924, "bond_order": 0.5, "charge": -0.75, "hydrogen_bonds_accepted": 1, "angle_from_the_leaving_atom": 88}], "other_changing_bonds": [{"atoms": "F11–H22", "length_ang": 1.391, "bond_order": 0.23}, {"atoms": "O13–H22", "length_ang": 1.05, "bond_order": 0.61}, {"atoms": "O13–H24", "length_ang": 1.216, "bond_order": 0.41}, {"atoms": "O14–H24", "length_ang": 1.204, "bond_order": 0.43}]}, {"point": "intermediate 5", "what": "an adduct", "molecules": "Ge₂H₇NO₄F₄ + F⁻ + 2 H₂O", "free_energy_at_25_C_kJ_per_mol": {"ωB97M-V": -80.0, "PBE0-D3(BJ)": -77.2, "r²SCAN-D4": -102.0, "LC-ωPBE-D3(BJ)": -72.8, "ωB97M-V in C-PCM": -86.9}, "energy_without_thermal_terms_by_ωB97M-V_kJ_per_mol": -176.5, "centre": "Ge6", "centre's_charge": 1.83, "centre's_neighbours": [{"atoms": "Ge6–N5", "group": "NH₂(Ge), which leaves", "length_ang": 2.059, "bond_order": 0.45, "charge": -0.89, "hydrogen_bonds_accepted": 0}, {"atoms": "Ge6–F7", "group": "F", "length_ang": 1.811, "bond_order": 0.55, "charge": -0.62, "hydrogen_bonds_accepted": 0, "angle_from_the_leaving_atom": 178}, {"atoms": "Ge6–F8", "group": "F", "length_ang": 1.823, "bond_order": 0.53, "charge": -0.63, "hydrogen_bonds_accepted": 0, "angle_from_the_leaving_atom": 87}, {"atoms": "Ge6–F9", "group": "F", "length_ang": 1.819, "bond_order": 0.53, "charge": -0.63, "hydrogen_bonds_accepted": 0, "angle_from_the_leaving_atom": 88}, {"atoms": "Ge6–F10", "group": "F", "length_ang": 1.843, "bond_order": 0.48, "charge": -0.61, "hydrogen_bonds_accepted": 1, "angle_from_the_leaving_atom": 90}, {"atoms": "Ge6–O14", "group": "OH₂", "length_ang": 1.897, "bond_order": 0.52, "charge": -0.76, "hydrogen_bonds_accepted": 0, "angle_from_the_leaving_atom": 90}]}, {"point": "saddle 6", "what": "Between the two ends of its descents, Ge6–N5 breaks and H25 moves from O14 to F11.", "unstable_mode_per_cm": "48i", "that_mode_mostly_changes": ["N5–Ge6"], "free_energy_at_25_C_kJ_per_mol": {"ωB97M-V": -33.0, "PBE0-D3(BJ)": -29.1, "r²SCAN-D4": -48.2, "LC-ωPBE-D3(BJ)": -21.7, "ωB97M-V in C-PCM": -46.9}, "energy_without_thermal_terms_by_ωB97M-V_kJ_per_mol": -123.3, "centre": "Ge6", "centre's_charge": 1.91, "centre's_neighbours": [{"atoms": "Ge6–N5", "group": "NH₂(Ge), which leaves", "length_ang": 3.491, "bond_order": 0, "charge": -0.98, "hydrogen_bonds_accepted": 0}, {"atoms": "Ge6–F7", "group": "F", "length_ang": 1.838, "bond_order": 0.51, "charge": -0.59, "hydrogen_bonds_accepted": 1, "angle_from_the_leaving_atom": 86}, {"atoms": "Ge6–F8", "group": "F", "length_ang": 1.774, "bond_order": 0.6, "charge": -0.58, "hydrogen_bonds_accepted": 0, "angle_from_the_leaving_atom": 62}, {"atoms": "Ge6–F9", "group": "F", "length_ang": 1.807, "bond_order": 0.55, "charge": -0.62, "hydrogen_bonds_accepted": 0, "angle_from_the_leaving_atom": 91}, {"atoms": "Ge6–F10", "group": "F", "length_ang": 1.769, "bond_order": 0.61, "charge": -0.59, "hydrogen_bonds_accepted": 0, "angle_from_the_leaving_atom": 172}, {"atoms": "Ge6–O14", "group": "OH", "length_ang": 1.788, "bond_order": 0.72, "charge": -0.8, "hydrogen_bonds_accepted": 1, "angle_from_the_leaving_atom": 72}], "other_changing_bonds": [{"atoms": "F11–H25", "length_ang": 1.014, "bond_order": 0.55}, {"atoms": "O14–H25", "length_ang": 1.406, "bond_order": 0.25}]}, {"point": "the products' complex", "molecules": "GeHOF₅²⁻ + GeH₆NO₃⁺ + 2 H₂O", "free_energy_at_25_C_kJ_per_mol": {"ωB97M-V": -103.3, "PBE0-D3(BJ)": -96.5, "r²SCAN-D4": -122.0, "LC-ωPBE-D3(BJ)": -92.4, "ωB97M-V in C-PCM": -107.5}, "energy_without_thermal_terms_by_ωB97M-V_kJ_per_mol": -207.2, "centre": "Ge6", "centre's_charge": 1.86, "centre's_neighbours": [{"atoms": "Ge6–N5", "group": "NH₃(Ge), which leaves", "length_ang": 4.02, "bond_order": 0, "charge": -0.78, "hydrogen_bonds_accepted": 0}, {"atoms": "Ge6–F7", "group": "F", "length_ang": 1.832, "bond_order": 0.51, "charge": -0.64, "hydrogen_bonds_accepted": 0}, {"atoms": "Ge6–F8", "group": "F", "length_ang": 1.856, "bond_order": 0.47, "charge": -0.6, "hydrogen_bonds_accepted": 1}, {"atoms": "Ge6–F9", "group": "F", "length_ang": 1.827, "bond_order": 0.53, "charge": -0.63, "hydrogen_bonds_accepted": 0}, {"atoms": "Ge6–F10", "group": "F", "length_ang": 1.832, "bond_order": 0.51, "charge": -0.64, "hydrogen_bonds_accepted": 0}, {"atoms": "Ge6–F11", "group": "F", "length_ang": 1.858, "bond_order": 0.47, "charge": -0.61, "hydrogen_bonds_accepted": 1}, {"atoms": "Ge6–O14", "group": "OH", "length_ang": 1.872, "bond_order": 0.57, "charge": -0.83, "hydrogen_bonds_accepted": 2}]}], "barrier": {"at_25_C_kJ_per_mol": {"ωB97M-V": 48.1, "PBE0-D3(BJ)": 48.1, "r²SCAN-D4": 53.7, "LC-ωPBE-D3(BJ)": 51.0, "ωB97M-V in C-PCM": 40.0}, "range_over_the_methods_kJ_per_mol": 13.7, "that_range_as_percent_of_ωB97M-V's_barrier": 28, "by_ωB97M-V_it_runs": "from intermediate 4 to saddle 6", "its_parts_by_ωB97M-V_kJ_per_mol": {"energy_in_a_vacuum": -7.6, "the_continuum": 65.4, "zero_point_energy": -6.2, "thermal_enthalpy": 2.0, "minus_T_times_entropy": -5.5}, "the_same_rise_by_the_structures'_B3LYP-D4_kJ_per_mol": 51.9}, "rates": [{"celsius": 25, "barrier_by_ωB97M-V_kJ_per_mol": 48.1, "log10_of_the_rate_per_second_with_1_mol_per_L_of_etchant": {"ωB97M-V": 4.4, "PBE0-D3(BJ)": 4.4, "r²SCAN-D4": 3.4, "LC-ωPBE-D3(BJ)": 3.9, "ωB97M-V in C-PCM": 5.8}}, {"celsius": 80, "barrier_by_ωB97M-V_kJ_per_mol": 47.6, "log10_of_the_rate_per_second_with_1_mol_per_L_of_etchant": {"ωB97M-V": 5.8, "PBE0-D3(BJ)": 5.8, "r²SCAN-D4": 5.0, "LC-ωPBE-D3(BJ)": 5.4, "ωB97M-V in C-PCM": 7.0}}], "another_path": {"mechanism": "associative: the centre takes a new group, and the bond breaks afterwards", "points": ["the reactants' complex", {"point": "held point 1", "what": "No lower saddle was found for this part, in which Ge6–F11 forms and H19 moves from F11 to F10. In its place this is the structure relaxed with Ge6–F11 held apart, from which DFT falls to the bonded side when it's let go.", "force_left_on_that_bond_eV_per_ang": 0.02, "free_energy_at_25_C_kJ_per_mol": {"ωB97M-V": 26.0, "PBE0-D3(BJ)": 19.6, "r²SCAN-D4": 12.5, "LC-ωPBE-D3(BJ)": 31.6, "ωB97M-V in C-PCM": 16.9}, "energy_without_thermal_terms_by_ωB97M-V_kJ_per_mol": -59.1, "centre": "Ge6", "centre's_charge": 1.91, "centre's_neighbours": [{"atoms": "Ge6–N5", "group": "NH(Ge), which leaves", "length_ang": 1.775, "bond_order": 0.94, "charge": -1.1, "hydrogen_bonds_accepted": 0}, {"atoms": "Ge6–F7", "group": "F", "length_ang": 1.74, "bond_order": 0.67, "charge": -0.55, "hydrogen_bonds_accepted": 0, "angle_from_the_leaving_atom": 113}, {"atoms": "Ge6–F8", "group": "F", "length_ang": 1.746, "bond_order": 0.65, "charge": -0.56, "hydrogen_bonds_accepted": 0, "angle_from_the_leaving_atom": 119}, {"atoms": "Ge6–F9", "group": "F", "length_ang": 1.745, "bond_order": 0.66, "charge": -0.56, "hydrogen_bonds_accepted": 0, "angle_from_the_leaving_atom": 113}, {"atoms": "Ge6–F11", "group": "FH", "length_ang": 3.369, "bond_order": 0, "charge": -0.61, "hydrogen_bonds_accepted": 1, "angle_from_the_leaving_atom": 75}]}, {"point": "intermediate 6", "what": "an adduct", "molecules": "Ge₂H₄NO₃F₄⁻ + HF + 3 H₂O", "free_energy_at_25_C_kJ_per_mol": {"ωB97M-V": -31.7, "PBE0-D3(BJ)": -27.7, "r²SCAN-D4": -40.8, "LC-ωPBE-D3(BJ)": -23.5, "ωB97M-V in C-PCM": -44.7}, "energy_without_thermal_terms_by_ωB97M-V_kJ_per_mol": -116.2, "centre": "Ge6", "centre's_charge": 1.86, "centre's_neighbours": [{"atoms": "Ge6–N5", "group": "NH(Ge), which leaves", "length_ang": 1.809, "bond_order": 0.83, "charge": -1.09, "hydrogen_bonds_accepted": 0}, {"atoms": "Ge6–F7", "group": "F", "length_ang": 1.792, "bond_order": 0.57, "charge": -0.57, "hydrogen_bonds_accepted": 1, "angle_from_the_leaving_atom": 122}, {"atoms": "Ge6–F8", "group": "F", "length_ang": 1.821, "bond_order": 0.54, "charge": -0.63, "hydrogen_bonds_accepted": 0, "angle_from_the_leaving_atom": 94}, {"atoms": "Ge6–F9", "group": "F", "length_ang": 1.775, "bond_order": 0.61, "charge": -0.58, "hydrogen_bonds_accepted": 0, "angle_from_the_leaving_atom": 126}, {"atoms": "Ge6–F11", "group": "F", "length_ang": 1.856, "bond_order": 0.47, "charge": -0.6, "hydrogen_bonds_accepted": 1, "angle_from_the_leaving_atom": 91}]}, {"point": "saddle 7", "what": "Between the two ends of its descents, H19 moves from F11 to N5.", "unstable_mode_per_cm": "383i", "that_mode_mostly_changes": ["N5–H19", "F11–H19"], "free_energy_at_25_C_kJ_per_mol": {"ωB97M-V": -26.3, "PBE0-D3(BJ)": -27.2, "r²SCAN-D4": -46.7, "LC-ωPBE-D3(BJ)": -17.0, "ωB97M-V in C-PCM": -29.9}, "energy_without_thermal_terms_by_ωB97M-V_kJ_per_mol": -117.5, "note": "By ωB97M-V, with the thermal terms, it lies under a neighbouring minimum, and so is no barrier from that side.", "centre": "Ge6", "centre's_charge": 1.89, "centre's_neighbours": [{"atoms": "Ge6–N5", "group": "NH(Ge), which leaves", "length_ang": 1.882, "bond_order": 0.69, "charge": -1.0, "hydrogen_bonds_accepted": 1}, {"atoms": "Ge6–F7", "group": "F", "length_ang": 1.813, "bond_order": 0.55, "charge": -0.62, "hydrogen_bonds_accepted": 0, "angle_from_the_leaving_atom": 92}, {"atoms": "Ge6–F8", "group": "F", "length_ang": 1.777, "bond_order": 0.6, "charge": -0.57, "hydrogen_bonds_accepted": 1, "angle_from_the_leaving_atom": 118}, {"atoms": "Ge6–F9", "group": "F", "length_ang": 1.771, "bond_order": 0.62, "charge": -0.57, "hydrogen_bonds_accepted": 0, "angle_from_the_leaving_atom": 123}, {"atoms": "Ge6–F10", "group": "F", "length_ang": 1.834, "bond_order": 0.51, "charge": -0.61, "hydrogen_bonds_accepted": 0, "angle_from_the_leaving_atom": 92}], "other_changing_bonds": [{"atoms": "N5–H19", "length_ang": 1.317, "bond_order": 0.4}, {"atoms": "F11–H19", "length_ang": 1.132, "bond_order": 0.42}]}, {"point": "intermediate 7", "what": "an adduct", "molecules": "Ge₂H₅NO₃F₄ + F⁻ + 3 H₂O", "free_energy_at_25_C_kJ_per_mol": {"ωB97M-V": -25.2, "PBE0-D3(BJ)": -28.0, "r²SCAN-D4": -44.4, "LC-ωPBE-D3(BJ)": -19.1, "ωB97M-V in C-PCM": -20.5}, "energy_without_thermal_terms_by_ωB97M-V_kJ_per_mol": -120.7, "centre": "Ge6", "centre's_charge": 1.91, "centre's_neighbours": [{"atoms": "Ge6–N5", "group": "NH₂(Ge), which leaves", "length_ang": 1.921, "bond_order": 0.62, "charge": -0.91, "hydrogen_bonds_accepted": 0}, {"atoms": "Ge6–F7", "group": "F", "length_ang": 1.808, "bond_order": 0.55, "charge": -0.61, "hydrogen_bonds_accepted": 0, "angle_from_the_leaving_atom": 90}, {"atoms": "Ge6–F8", "group": "F", "length_ang": 1.775, "bond_order": 0.61, "charge": -0.56, "hydrogen_bonds_accepted": 1, "angle_from_the_leaving_atom": 120}, {"atoms": "Ge6–F9", "group": "F", "length_ang": 1.765, "bond_order": 0.63, "charge": -0.57, "hydrogen_bonds_accepted": 0, "angle_from_the_leaving_atom": 120}, {"atoms": "Ge6–F10", "group": "F", "length_ang": 1.803, "bond_order": 0.55, "charge": -0.61, "hydrogen_bonds_accepted": 0, "angle_from_the_leaving_atom": 91}]}, {"point": "saddle 8", "what": "Between the two ends of its descents, Ge6–O14 forms.", "unstable_mode_per_cm": "36i", "that_mode_mostly_changes": ["Ge6–O14"], "free_energy_at_25_C_kJ_per_mol": {"ωB97M-V": -10.8, "PBE0-D3(BJ)": -10.1, "r²SCAN-D4": -29.7, "LC-ωPBE-D3(BJ)": -1.8, "ωB97M-V in C-PCM": -12.6}, "energy_without_thermal_terms_by_ωB97M-V_kJ_per_mol": -115.7, "centre": "Ge6", "centre's_charge": 1.9, "centre's_neighbours": [{"atoms": "Ge6–N5", "group": "NH₂(Ge), which leaves", "length_ang": 1.94, "bond_order": 0.61, "charge": -0.89, "hydrogen_bonds_accepted": 0}, {"atoms": "Ge6–F7", "group": "F", "length_ang": 1.765, "bond_order": 0.63, "charge": -0.57, "hydrogen_bonds_accepted": 0, "angle_from_the_leaving_atom": 138}, {"atoms": "Ge6–F8", "group": "F", "length_ang": 1.759, "bond_order": 0.63, "charge": -0.57, "hydrogen_bonds_accepted": 0, "angle_from_the_leaving_atom": 111}, {"atoms": "Ge6–F9", "group": "F", "length_ang": 1.803, "bond_order": 0.56, "charge": -0.61, "hydrogen_bonds_accepted": 0, "angle_from_the_leaving_atom": 89}, {"atoms": "Ge6–F10", "group": "F", "length_ang": 1.82, "bond_order": 0.53, "charge": -0.6, "hydrogen_bonds_accepted": 0, "angle_from_the_leaving_atom": 88}, {"atoms": "Ge6–O14", "group": "OH₂", "length_ang": 3.46, "bond_order": 0, "charge": -0.84, "hydrogen_bonds_accepted": 0, "angle_from_the_leaving_atom": 71}]}, "intermediate 5", "saddle 6", "the products' complex"], "barrier_at_25_C_kJ_per_mol": {"ωB97M-V": 48.1, "PBE0-D3(BJ)": 48.1, "r²SCAN-D4": 53.7, "LC-ωPBE-D3(BJ)": 51.0, "ωB97M-V in C-PCM": 40.0}}, "other_minima": [{"point": "intermediate 8", "what": "an adduct", "molecules": "Ge₂H₈NO₅F₃ + HF₂⁻ + H₂O", "free_energy_at_25_C_kJ_per_mol": {"ωB97M-V": -52.1, "PBE0-D3(BJ)": -52.1, "r²SCAN-D4": -73.6, "LC-ωPBE-D3(BJ)": -46.8, "ωB97M-V in C-PCM": -55.5}, "energy_without_thermal_terms_by_ωB97M-V_kJ_per_mol": -151.6, "centre": "Ge6", "centre's_charge": 1.8, "centre's_neighbours": [{"atoms": "Ge6–N5", "group": "NH₂(Ge), which leaves", "length_ang": 2.063, "bond_order": 0.46, "charge": -0.89, "hydrogen_bonds_accepted": 0}, {"atoms": "Ge6–F7", "group": "F", "length_ang": 1.819, "bond_order": 0.54, "charge": -0.62, "hydrogen_bonds_accepted": 0, "angle_from_the_leaving_atom": 177}, {"atoms": "Ge6–F8", "group": "F", "length_ang": 1.826, "bond_order": 0.52, "charge": -0.63, "hydrogen_bonds_accepted": 0, "angle_from_the_leaving_atom": 86}, {"atoms": "Ge6–F9", "group": "F", "length_ang": 1.826, "bond_order": 0.52, "charge": -0.63, "hydrogen_bonds_accepted": 0, "angle_from_the_leaving_atom": 87}, {"atoms": "Ge6–O13", "group": "OH₂", "length_ang": 1.974, "bond_order": 0.43, "charge": -0.71, "hydrogen_bonds_accepted": 0, "angle_from_the_leaving_atom": 91}, {"atoms": "Ge6–O14", "group": "OH", "length_ang": 1.846, "bond_order": 0.62, "charge": -0.86, "hydrogen_bonds_accepted": 1, "angle_from_the_leaving_atom": 91}]}], "net_reaction": {"about": "That bond's reaction with the neutral reagent, between separate molecules in the continuum with no explicit water, each at 1 mol/L but for water, which is pure. Against eight measured equilibria, ωB97M-V's net reactions are 28 kJ/mol (109%) too favourable for the four in which HF replaces a borate's OH, and 6 (47%) off on average for the rest. Against the NBS tables (Wagman et al., J. Phys. Chem. Ref. Data 11, Suppl. 2, 1982), ωB97M-V in SMD hydrates a lone HF 14 kJ/mol (43%) too weakly, and a water 4 kJ/mol (16%) too strongly, which by itself makes the side with HF too high.", "smiles": "F + [OH][Ge]([OH])([OH])[NH][Ge]([F])([F])[F] >> [F][Ge]([F])([F])[F] + [NH2][Ge]([OH])([OH])[OH]", "free_energy_at_25_C_kJ_per_mol": {"ωB97M-V": -1.8, "PBE0-D3(BJ)": 0.1, "r²SCAN-D4": -7.6, "LC-ωPBE-D3(BJ)": 2.3, "CCSD(T)": 1.5, "ωB97M-V in C-PCM": 1.9}, "energy_without_thermal_terms_by_ωB97M-V_kJ_per_mol": 5.2}, "other_saddles_or_held_points": {"about": "These are the structures' own B3LYP-D4 energies, with no thermal terms, above the reactants' complex. None is on the paths above.", "list": [{"between": ["an adduct", "an adduct"], "is_a_saddle": true, "energy_kJ_per_mol": -60.7, "changing_bonds_ang": ["N–H 1.59", "O–H 1.22", "O–H 1.05", "O–H 1.20"]}, {"between": ["intermediate 8", "intermediate 3"], "is_a_saddle": true, "energy_kJ_per_mol": -39.1, "changing_bonds_ang": ["Ge–O 2.94"]}, {"between": ["the products' complex", "intermediate 4"], "is_a_saddle": false, "energy_kJ_per_mol": -38.3, "changing_bonds_ang": ["N–Ge 3.51"]}, {"between": ["the products' complex", "an adduct"], "is_a_saddle": false, "energy_kJ_per_mol": -36.0, "changing_bonds_ang": ["N–Ge 3.91"]}, {"between": ["intermediate 6", "an adduct"], "is_a_saddle": true, "energy_kJ_per_mol": -30.6, "changing_bonds_ang": ["Ge–F 2.64", "F–H 1.04", "O–H 1.35"]}]}, "starts_in_the_search": 8609, "series": ["MF₃–NHM(OH)₃, in which what changes is the element M", "GeF₃–NHGe(OH)₃ with each etchant"], "structures_ang": {"the separate cluster": ["O 1.039 1.197 2.059", "Ge 0.008 0.064 1.167", "O 0.820 -1.444 0.696", "O -1.320 -0.127 2.325", "N -0.553 0.661 -0.472", "Ge -0.127 0.010 -2.067", "F 1.577 -0.070 -2.419", "F -0.810 0.944 -3.364", "F -0.643 -1.625 -2.378", "H 1.825 1.457 1.552", "H 1.351 -1.845 1.404", "H -2.018 -0.716 1.994", "H -1.149 1.492 -0.496"], "the reactants' complex": ["O 2.767 -0.468 -1.769", "Ge 1.078 -0.134 -1.332", "O 0.056 -0.358 -2.754", "O 0.877 1.537 -0.752", "N 0.678 -1.393 -0.049", "Ge 1.715 -2.007 1.248", "F 3.177 -2.780 0.710", "F 2.330 -0.848 2.413", "F 0.918 -3.184 2.251", "F -2.069 -1.207 0.671", "F -1.922 0.809 1.743", "O 0.658 1.619 1.931", "O -2.485 -0.139 -1.858", "O -1.862 2.280 -0.618", "H 3.197 0.284 -2.206", "H -0.909 -0.294 -2.502", "H 0.901 1.581 0.245", "H -0.325 -1.420 0.208", "H -2.005 -0.219 1.218", "H 1.198 0.913 2.320", "H -0.268 1.285 1.962", "H -2.426 -0.666 -1.033", "H -2.393 0.785 -1.526", "H -1.982 1.882 0.269", "H -0.906 2.143 -0.790"], "saddle 1": ["O -1.679 -0.592 -2.896", "Ge -1.317 -0.161 -1.212", "O -0.710 1.513 -1.108", "O -2.795 -0.289 -0.256", "N -0.087 -1.398 -0.635", "Ge 1.477 -1.811 -1.362", "F 1.603 -3.483 -1.861", "F 1.853 -0.974 -2.840", "F 2.872 -1.672 -0.328", "F -0.230 -1.447 2.255", "F -2.131 -0.163 2.323", "O 1.476 0.777 1.976", "O -0.916 2.215 1.672", "O 1.949 1.322 -0.658", "H -1.994 0.164 -3.417", "H 0.280 1.513 -1.107", "H -2.611 -0.228 0.717", "H -0.098 -1.543 0.389", "H -1.436 1.440 1.976", "H 1.934 1.059 0.295", "H 0.702 1.388 1.955", "H -0.907 2.115 0.696", "H -1.146 -0.848 2.314", "H 1.055 -0.099 2.085", "H 2.855 1.204 -0.975"], "intermediate 1": ["O -2.788 -0.984 -2.610", "Ge -1.648 -0.542 -1.317", "O -1.199 1.187 -1.433", "O -2.696 -0.774 0.093", "N -0.134 -1.561 -1.322", "Ge 1.571 -1.098 -0.897", "F 2.942 -1.341 -1.998", "F 1.427 0.609 -1.588", "F 1.950 -2.707 -0.127", "F 0.732 -1.205 2.643", "F -1.346 -0.271 2.414", "O 1.717 2.158 1.117", "O -0.961 2.189 1.190", "O 2.020 -0.304 0.727", "H -2.371 -0.988 -3.487", "H -0.236 1.252 -1.612", "H -2.215 -0.628 0.939", "H -0.326 -2.542 -1.108", "H -1.135 1.374 1.705", "H 1.916 0.739 0.815", "H 0.722 2.256 1.146", "H -1.150 1.922 0.263", "H -0.347 -0.733 2.530", "H 2.015 2.715 0.380", "H 1.540 -0.722 1.537"], "saddle 2": ["O -2.792 -0.981 -2.601", "Ge -1.648 -0.534 -1.310", "O -1.197 1.194 -1.438", "O -2.692 -0.757 0.104", "N -0.133 -1.549 -1.319", "Ge 1.571 -1.080 -0.878", "F 2.945 -1.332 -1.979", "F 1.419 0.618 -1.613", "F 1.934 -2.712 -0.128", "F 0.681 -1.245 2.684", "F -1.347 -0.229 2.375", "O 1.679 2.082 1.115", "O -0.905 2.164 1.178", "O 2.022 -0.272 0.711", "H -2.374 -0.995 -3.477", "H -0.234 1.251 -1.625", "H -2.206 -0.599 0.949", "H -0.323 -2.530 -1.101", "H -1.103 1.344 1.686", "H 1.871 0.902 0.858", "H 0.663 2.191 1.141", "H -1.121 1.922 0.249", "H -0.308 -0.762 2.539", "H 2.001 2.629 0.379", "H 1.596 -0.721 1.500"], "intermediate 2": ["O -2.776 -0.893 -2.607", "Ge -1.643 -0.545 -1.278", "O -1.123 1.180 -1.322", "O -2.721 -0.747 0.114", "N -0.156 -1.588 -1.294", "Ge 1.577 -1.151 -0.893", "F 2.885 -1.465 -2.067", "F 1.417 0.534 -1.703", "F 1.886 -2.836 -0.196", "F 0.602 -1.293 2.708", "F -1.350 -0.057 2.329", "O 1.681 2.230 1.213", "O -0.842 2.068 1.123", "O 2.121 -0.337 0.617", "H -2.324 -0.973 -3.462", "H -0.172 1.199 -1.584", "H -2.253 -0.556 0.963", "H -0.361 -2.564 -1.070", "H -1.057 1.229 1.674", "H 1.914 1.303 0.925", "H 0.192 2.196 1.176", "H -1.024 1.802 0.161", "H -0.258 -0.758 2.544", "H 2.031 2.818 0.526", "H 1.754 -0.796 1.403"], "saddle 3": ["O -0.740 2.538 -2.705", "Ge 0.352 1.329 -1.994", "O 1.161 0.750 -3.463", "O 1.461 2.114 -0.862", "N -0.660 0.036 -1.081", "Ge 0.153 -1.630 -0.675", "F 1.769 -0.976 -1.314", "F -1.472 -2.325 -0.197", "F 0.298 -2.932 -1.880", "F -0.793 -2.305 2.963", "F -2.330 -0.627 2.684", "O 1.441 0.838 1.590", "O -1.199 1.055 1.162", "O 0.891 -1.813 0.937", "H -1.229 3.041 -2.034", "H 1.729 -0.007 -3.240", "H 1.517 1.659 0.015", "H -1.554 -0.119 -1.562", "H -1.683 0.392 1.755", "H 1.425 -0.143 1.482", "H 2.038 1.032 2.328", "H -0.997 0.559 0.091", "H -1.537 -1.516 2.843", "H -0.277 1.123 1.527", "H 0.236 -2.076 1.630"], "intermediate 3": ["O -0.924 2.614 -2.371", "Ge 0.320 1.432 -1.931", "O 1.053 0.889 -3.447", "O 1.482 2.087 -0.787", "N -0.729 0.061 -1.110", "Ge 0.124 -1.637 -0.683", "F 1.675 -0.960 -1.411", "F -1.505 -2.255 -0.152", "F 0.173 -2.910 -1.916", "F -0.545 -2.474 2.921", "F -2.240 -0.940 2.988", "O 1.416 0.831 1.597", "O -1.377 1.059 1.389", "O 0.918 -1.803 0.889", "H -0.566 3.390 -2.835", "H 1.675 0.161 -3.271", "H 1.493 1.621 0.095", "H -1.562 -0.122 -1.687", "H -1.741 0.346 1.963", "H 1.397 -0.145 1.456", "H 2.102 1.004 2.259", "H -1.092 0.440 -0.184", "H -1.423 -1.694 2.964", "H -0.433 1.119 1.645", "H 0.309 -2.113 1.619"], "saddle 4": ["O 1.873 -1.597 -2.331", "Ge 0.335 -1.105 -1.621", "O -0.751 -2.432 -2.008", "O -0.257 0.459 -2.174", "N 0.498 -1.033 0.306", "Ge 1.690 0.307 1.143", "F 0.650 0.175 2.621", "F 2.355 0.589 -0.531", "F 1.809 2.061 1.419", "F -0.819 1.563 0.128", "F -2.360 0.047 0.937", "O -3.140 -1.819 -0.923", "O -0.427 3.972 1.257", "O 3.149 -0.518 1.730", "H 2.578 -0.974 -2.082", "H -1.667 -2.246 -1.657", "H -0.499 1.023 -1.393", "H -0.443 -0.962 0.722", "H 0.470 3.829 1.598", "H -3.733 -1.385 -1.555", "H -2.911 -1.122 -0.270", "H 0.859 -1.947 0.617", "H -1.693 0.780 0.582", "H -0.629 3.113 0.824", "H 3.063 -0.779 2.662"], "intermediate 4": ["O 0.704 -0.492 -2.747", "Ge -0.043 -1.027 -1.229", "O 1.040 -2.105 -0.343", "O -1.510 -1.893 -1.651", "N -0.412 0.566 -0.235", "Ge -1.109 0.522 1.682", "F -1.618 0.517 3.422", "F -0.984 2.346 1.677", "F -1.241 -1.289 1.579", "F 0.656 0.391 2.219", "F -3.724 -0.810 -0.612", "O 2.971 0.741 -1.830", "O 2.796 -0.301 0.741", "O -2.897 0.631 1.074", "H 1.553 -0.021 -2.537", "H 1.788 -1.595 0.055", "H -2.334 -1.508 -1.262", "H -1.082 1.118 -0.786", "H 0.452 1.124 -0.231", "H 2.954 0.454 -0.887", "H 2.879 1.706 -1.801", "H 2.108 0.028 1.362", "H 3.577 -0.502 1.279", "H -3.357 -0.149 0.145", "H -3.167 1.549 0.917"], "saddle 5": ["O -3.621 -0.547 0.954", "Ge -1.971 -1.056 0.576", "O -1.793 -2.655 1.299", "O -1.691 -1.059 -1.171", "N -0.679 0.058 1.437", "Ge 0.230 1.582 0.465", "F 1.784 1.173 1.327", "F 1.050 2.941 -0.447", "F -0.236 2.705 1.821", "F -1.351 1.939 -0.376", "F 0.748 -2.424 1.713", "O 1.724 1.868 -2.894", "O 1.881 -1.667 -0.310", "O 0.673 0.334 -0.931", "H -3.910 0.211 0.419", "H -0.818 -2.761 1.508", "H -0.854 -0.575 -1.363", "H -1.117 0.463 2.274", "H 0.046 -0.599 1.781", "H 2.671 1.742 -3.061", "H 1.677 2.565 -2.211", "H 1.409 -2.033 0.553", "H 1.753 -2.332 -1.005", "H 1.303 -0.649 -0.639", "H 1.089 0.777 -1.718"], "intermediate 5": ["O 1.594 2.705 -1.495", "Ge 1.246 1.048 -0.971", "O 2.149 0.066 -2.121", "O 1.743 0.719 0.691", "N -0.622 0.705 -1.120", "Ge -1.340 -1.220 -1.256", "F -1.987 -2.902 -1.442", "F -1.402 -0.956 -3.058", "F -3.009 -0.529 -1.045", "F 0.385 -1.850 -1.412", "F -2.003 0.249 2.084", "O 0.054 1.837 2.381", "O 1.239 -1.823 1.632", "O -1.212 -1.418 0.627", "H 1.307 3.374 -0.851", "H 1.766 -0.834 -2.118", "H 1.137 1.165 1.363", "H -0.972 1.201 -1.948", "H -1.086 1.145 -0.315", "H -0.748 1.251 2.327", "H 0.343 1.797 3.305", "H 1.762 -2.504 1.182", "H 1.574 -0.965 1.281", "H -0.298 -1.660 0.952", "H -1.618 -0.599 1.326"], "saddle 6": ["O -0.732 2.643 -2.563", "Ge -0.302 1.273 -1.489", "O 0.692 0.201 -2.501", "O 0.752 2.033 -0.267", "N -1.645 0.349 -0.680", "Ge -0.094 -2.705 -0.004", "F 1.172 -2.187 -1.230", "F -1.283 -2.649 -1.320", "F -1.424 -3.150 1.136", "F 0.634 -4.314 0.100", "F -0.791 -0.307 2.817", "O 2.503 0.136 0.633", "O -0.614 2.332 2.040", "O 0.519 -1.515 1.181", "H -1.369 2.384 -3.248", "H 0.894 -0.650 -2.057", "H 0.271 2.189 0.592", "H -2.204 -0.207 -1.328", "H -2.264 0.939 -0.120", "H 1.972 0.882 0.260", "H 3.098 -0.135 -0.083", "H -0.137 2.827 2.724", "H -0.685 1.418 2.389", "H 1.302 -0.956 0.886", "H -0.264 -0.833 2.129"], "the products' complex": ["O 1.583 -2.037 -1.671", "Ge 0.019 -2.037 -0.876", "O -0.830 -3.442 -1.517", "O 0.002 -2.070 0.883", "N -0.890 -0.423 -1.383", "Ge 0.444 1.887 1.625", "F 2.173 2.487 1.713", "F 1.040 0.146 1.866", "F 0.321 2.075 3.438", "F -0.178 3.591 1.379", "F -1.301 1.250 1.650", "O 2.743 0.315 -1.172", "O -3.177 -0.067 0.244", "O 0.567 1.615 -0.223", "H 2.079 -1.184 -1.493", "H -1.639 -3.652 -1.022", "H 0.372 -1.237 1.276", "H -3.421 -0.872 0.726", "H -2.558 0.410 0.840", "H 1.987 0.834 -0.790", "H 3.398 0.262 -0.460", "H -1.840 -0.385 -0.946", "H -0.978 -0.331 -2.401", "H -0.353 0.406 -1.004", "H 0.437 2.459 -0.682"], "held point 1": ["O 2.922 -0.427 -2.151", "Ge 1.330 -0.161 -1.409", "O 0.091 -0.311 -2.657", "O 1.515 1.469 -0.741", "N 0.978 -1.410 -0.090", "Ge 1.836 -1.636 1.447", "F 1.098 -2.829 2.477", "F 2.080 -0.262 2.495", "F 3.476 -2.192 1.236", "F -1.814 -1.777 0.562", "F -1.195 -0.447 2.315", "O -0.300 1.831 1.269", "O -2.335 -0.190 -1.558", "O -2.330 2.376 -0.506", "H 2.985 -1.286 -2.599", "H -0.836 -0.264 -2.274", "H 0.885 1.622 0.009", "H -0.022 -1.660 -0.009", "H -1.520 -1.101 1.476", "H -0.590 0.992 1.707", "H -0.069 2.440 1.986", "H -2.218 -0.772 -0.772", "H -2.381 0.727 -1.192", "H -1.598 2.277 0.149", "H -1.987 2.992 -1.171"], "intermediate 6": ["O 0.920 -0.483 -2.471", "Ge 1.496 -0.398 -0.798", "O 3.088 -1.177 -0.591", "O 1.751 1.353 -0.489", "N 0.474 -1.220 0.454", "Ge -1.320 -1.131 0.678", "F -2.456 -1.936 -0.450", "F -1.388 -2.593 1.762", "F -2.163 -0.195 1.929", "F 0.763 0.764 3.649", "F -1.429 0.365 -0.415", "O -1.036 -2.338 -2.864", "O 0.757 2.383 1.840", "O -1.743 2.780 0.818", "H 0.229 -1.186 -2.602", "H 3.759 -0.804 -1.185", "H 1.360 1.906 -1.186", "H 1.178 1.995 1.033", "H 0.747 1.427 2.883", "H -1.613 -2.293 -2.077", "H -0.687 -3.243 -2.862", "H -0.165 2.595 1.546", "H 0.930 -1.992 0.941", "H -1.734 3.482 0.149", "H -1.720 1.941 0.309"], "saddle 7": ["O -0.317 -0.828 2.970", "Ge -0.139 0.039 1.434", "O -0.475 1.711 1.887", "O 1.497 -0.130 0.766", "N -1.386 -0.471 0.108", "Ge -1.579 -2.295 -0.312", "F -2.973 -1.973 -1.425", "F -0.643 -2.934 -1.680", "F -2.605 -3.389 0.629", "F -0.178 -2.745 0.784", "F -0.790 0.806 -1.895", "O 1.441 -0.821 -1.841", "O 2.681 2.292 0.068", "O 0.047 3.048 -0.450", "H -0.241 -1.787 2.826", "H -0.349 2.301 1.095", "H 1.499 -0.464 -0.176", "H -2.311 -0.094 0.354", "H -1.086 0.199 -0.986", "H 0.724 -0.191 -2.064", "H 1.022 -1.693 -1.940", "H 2.344 1.435 0.419", "H 3.051 2.750 0.837", "H 1.016 2.896 -0.352", "H -0.249 2.339 -1.057"], "intermediate 7": ["O 0.112 -1.073 3.314", "Ge 0.494 -0.071 1.914", "O 0.219 1.577 2.446", "O 2.077 -0.478 1.278", "N -0.813 -0.408 0.517", "Ge -1.136 -2.190 -0.122", "F -2.729 -2.217 0.731", "F -1.977 -2.441 -1.664", "F -0.600 -3.573 0.835", "F 0.437 -2.185 -1.003", "F -0.102 1.219 -1.446", "O 2.403 0.526 -1.168", "O -1.504 -0.034 -3.338", "O 0.038 3.166 0.306", "H 0.352 -2.007 3.189", "H 0.182 2.220 1.677", "H 2.241 -0.089 0.366", "H -1.710 -0.038 0.860", "H -0.533 0.210 -0.310", "H 2.943 1.331 -1.172", "H 1.474 0.830 -1.353", "H -0.979 0.444 -2.652", "H -1.731 -0.879 -2.917", "H 0.849 3.669 0.137", "H -0.009 2.491 -0.422"], "saddle 8": ["O 1.297 2.056 -0.777", "Ge 1.110 0.330 -1.017", "O 1.896 -0.025 -2.556", "O 1.656 -0.668 0.332", "N -0.788 -0.008 -1.188", "Ge -1.435 -1.789 -1.601", "F -1.705 -3.308 -0.742", "F -1.832 -1.929 -3.309", "F -3.090 -1.252 -1.130", "F 0.292 -2.301 -1.859", "F 0.398 2.611 1.539", "O 2.081 0.869 2.457", "O -1.599 0.996 1.297", "O -0.657 -1.617 1.766", "H 0.946 2.339 0.130", "H 1.729 -0.944 -2.826", "H 1.898 -0.105 1.130", "H -1.155 0.607 -1.931", "H -1.236 0.341 -0.299", "H 1.460 1.602 2.180", "H 2.960 1.275 2.493", "H -0.880 1.678 1.442", "H -2.445 1.446 1.439", "H 0.183 -1.467 1.290", "H -1.085 -0.737 1.740"], "intermediate 8": ["O -0.856 -1.705 1.588", "Ge -1.501 -0.146 1.083", "O -3.191 0.070 1.567", "O -0.669 1.248 1.778", "N -1.368 -0.042 -0.816", "Ge 0.197 -0.826 -1.907", "F 1.574 -1.430 -2.932", "F -0.011 0.623 -2.998", "F -1.047 -1.744 -2.879", "F 2.608 -0.504 1.195", "F 1.566 0.550 2.933", "O 0.565 2.678 -0.250", "O 1.475 0.317 -0.928", "O 0.400 -2.191 -0.680", "H -0.292 -2.042 0.834", "H -3.772 -0.631 1.224", "H 0.161 0.986 2.266", "H -1.425 0.949 -1.082", "H -2.210 -0.475 -1.216", "H 0.087 2.344 0.544", "H 1.238 3.289 0.089", "H 1.180 1.260 -0.716", "H 1.899 -0.062 -0.095", "H 1.302 -2.543 -0.699", "H 2.089 0.025 2.095"]}, "run_times": ["search by a learned potential (OrbMol-v2) plus a model of solvation (25 atoms): 579 s on 32 vCPUs (AMD EPYC).", "convergence of saddles, with the descents to their ends, by B3LYP-D4 in C-PCM water, in PySCF, 14 runs (25 atoms): 396 to 938 s each on 16 vCPUs (AMD EPYC, Intel Xeon).", "relaxation of the lowest candidates by B3LYP-D4 in C-PCM water, in PySCF, 14 runs (25 atoms): 52 to 748 s each on 16 vCPUs (AMD EPYC, Intel Xeon).", "vibrations by B3LYP-D4 in C-PCM water, in PySCF, 20 runs (25 atoms): 537 to 1,112 s each on 32 vCPUs (AMD EPYC, Intel Xeon).", "def2-TZVPD single points in PySCF, in four functionals in SMD water, and in ωB97M-V also in C-PCM and a vacuum, 25 runs (25 atoms): 656 to 943 s each on 8 vCPUs (AMD EPYC, Intel Xeon).", "search by a learned potential (OrbMol-v2) plus a model of solvation, 2 runs (12 to 13 atoms): 117 to 333 s each on 16 vCPUs (AMD EPYC).", "relaxation of the lowest candidates by B3LYP-D4 in C-PCM water, in PySCF (13 atoms): 312 s on 8 vCPUs (Intel Xeon).", "vibrations by B3LYP-D4 in C-PCM water, in PySCF (13 atoms): 215 s on 16 vCPUs (Intel Xeon).", "relaxation of the lowest candidates by B3LYP-D4 in C-PCM water, in PySCF, 4 runs (2 to 12 atoms): 12 to 105 s each on 4 vCPUs (AMD EPYC, Intel Xeon).", "vibrations by B3LYP-D4 in C-PCM water, in PySCF, 4 runs (2 to 12 atoms): 7 to 189 s each on 4 vCPUs (AMD EPYC).", "search by a learned potential (OrbMol-v2) plus a model of solvation, 3 runs (2 to 10 atoms): 11 to 231 s each on 4 vCPUs (AMD EPYC).", "def2-TZVPD single points in PySCF, in four functionals in SMD water, and in ωB97M-V also in C-PCM and a vacuum, 5 runs (2 to 13 atoms): 11 to 296 s each on 4 vCPUs (AMD EPYC, Intel Xeon)."]}